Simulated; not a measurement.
{"formula": "SrLaAlO4", "space_group": "I4mm", "property": "Seebeck coefficient against doping and temperature", "of": {"carriers": "electrons"}, "method": {"name": "Boltzmann equation at a constant relaxation time, on r²SCAN's bands with spin–orbit coupling", "program": "The DFT code and BoltzTraP2 26.3.1", "known_error": "In our only tests with gaps over 1 eV in r²SCAN, on three oxides and TiCoSb, whose gaps reach 2.2 eV, it fell short of all 14 measured coefficients, typically by a third."}, "notes": ["BoltzTraP2 interpolated the bands from 177 k-points that symmetry leaves distinct, and misses further points near the edges by about 1 meV.", "Each mass is that of one parabolic band with as many electrons and the same conductivity or Seebeck coefficient.", "The values without an axis are for grains of all orientations side by side.", "While one sign of carrier conducts, the coefficient depends on how the relaxation time changes with energy, and not on its length. The second set of values has scattering in proportion to the density of states, which in doped crystals missed measurements by more, nearly always falling short, and sometimes had the wrong sign.", "The highest power factor is sought among the dopings of 10¹⁷ to 10²¹ per cm³ that give the coefficient the carriers' own sign, and leave the Fermi level within 0.5 eV of the gap.", "Doping only moves the Fermi level in the static crystal's bands, which is crude at 10²¹ per cm³. Phonon drag and polarons are left out, and whether the crystal can be so doped or so heated isn't calculated.", "The remaining notes are on the crystal's structure and ground state.", "The gap in r²SCAN is typically 20 to 30% too narrow, by our tests."], "values": {"net_doping_per_cm3": [1e+18, 1e+19, 1e+20, 1e+21], "seebeck_coefficient_microvolt_per_K": {"300 K": [-446, -253, -93, -23], "600 K": [-538, -341, -159, -46], "900 K": [-593, -396, -207, -69]}, "seebeck_coefficient_with_scattering_by_density_of_states_microvolt_per_K": {"300 K": [-395, -205, -60, 7], "600 K": [-484, -289, -112, 0], "900 K": [-534, -337, -150, -14]}, "seebeck_coefficient_by_axis_microvolt_per_K": {"a": {"300 K": [-447, -254, -94, -27], "600 K": [-540, -344, -162, -54], "900 K": [-598, -400, -212, -79]}, "c": {"300 K": [-444, -250, -89, 3], "600 K": [-530, -334, -149, 4], "900 K": [-575, -378, -185, -1]}}, "conductivity_over_relaxation_time_1e18_per_ohm_m_s": {"300 K": [0.04, 0.4, 3.8, 27], "600 K": [0.038, 0.38, 3.7, 26], "900 K": [0.036, 0.35, 3.4, 25]}, "conductivity_over_relaxation_time_by_axis_1e18_per_ohm_m_s": {"a": {"300 K": [0.047, 0.47, 4.5, 34], "600 K": [0.045, 0.44, 4.3, 34], "900 K": [0.042, 0.42, 4.1, 33]}, "c": {"300 K": [0.028, 0.28, 2.6, 12], "600 K": [0.025, 0.25, 2.4, 11], "900 K": [0.022, 0.22, 2.1, 9.5]}}, "fermi_level_above_the_conduction_band_bottom_eV": {"300 K": [-0.07, 0.0, 0.1, 0.42], "600 K": [-0.19, -0.07, 0.08, 0.41], "900 K": [-0.34, -0.16, 0.04, 0.39]}, "conductivity_mass_in_electron_masses": {"300 K": [0.7, 0.7, 0.73, 1.0], "600 K": [0.74, 0.74, 0.77, 1.1], "900 K": [0.79, 0.79, 0.82, 1.1]}, "seebeck_mass_in_electron_masses": {"300 K": [0.69, 0.7, 0.71, 0.75], "600 K": [0.71, 0.71, 0.72, 0.77], "900 K": [0.72, 0.72, 0.73, 0.79]}, "highest_power_factor_over_relaxation_time_1e10_W_per_m_K2_s": {"300 K": 3.5, "600 K": 9.4, "900 K": 16}, "doping_at_that_power_factor_per_cm3": {"300 K": 5e+19, "600 K": 1e+20, "900 K": 2e+20}, "seebeck_coefficient_at_that_power_factor_microvolt_per_K": {"300 K": -130, "600 K": -138, "900 K": -146}, "gap_of_these_bands_eV": 3.51}, "structure": {"cell": {"a": 3.766, "c": 12.512}, "sites": [["Sr", "2a", 0, 0, 0], ["La", "2a", 0, 0, 0.2838], ["Al", "2a", 0, 0, 0.6365], ["O", "2a", 0, 0, 0.4795], ["O", "2a", 0, 0, 0.8028], ["O", "4b", 0, 0.5, 0.1461]], "relaxed_in": "r²SCAN", "starting_structure": "a calculated one from the Materials Project"}, "ground_state": {"method": "r²SCAN", "program": "dft", "energy_above_hull_meV_per_atom": 5, "magnetic_order": "none"}, "notes_on_the_results": {"notes": ["The bands have a gap of 3.51 eV, against a gap of 3.53 eV without spin–orbit coupling. r²SCAN puts empty f bands too low and filled ones too high, so these results would be unreliable if the narrow f bands of La lay near a band edge, which this calculation doesn't tell.", "Within 0.3 eV of their bottom, the conduction bands have minima at the zone-boundary point k = (0, 0, 1) (one valley). Here k is in the reciprocal axes of the conventional cell. Valleys with a barrier of under 15 meV between them count as one.", "The remaining notes are on the crystal's structure and ground state.", "The crystal lies 5 meV per atom above another structure of this formula, one from our own calculations in space group C2/m."]}, "run_times": {"this_property": ["r²SCAN+SOC single point with band energies, 2 runs (7 atoms, 100 k-points): 13 s (bands at 19 k-points) and 23 s (bands at 48 k-points) on 4 vCPUs.", "r²SCAN+SOC single point with band energies (7 atoms, 100 k-points, bands at 150 k-points): 12 s on 16 vCPUs (AMD EPYC).", "BoltzTraP2, band interpolation and Boltzmann transport (7 atoms, 14 bands, 177 irreducible k-points): 9 s on 4 vCPUs (AMD EPYC).", "BoltzTraP2, band interpolation and search for valleys (7 atoms, 14 bands, 177 irreducible k-points): 5 s on 4 vCPUs (AMD EPYC).", "Together these used 6.5 vCPU-minutes."]}}